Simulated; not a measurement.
{"formula": "NdFe2Si2", "space_group": "I4/mmm", "property": "optical response and colour of a metal", "method": {"name": "r²SCAN", "program": "our DFT code", "known_error": "In our tests on 21 metals, its reflectance near 633 nm missed the measured one by 4 percentage points in the median, but by 19 to 28 in copper, TiN and AuAl₂, and in an earlier test by 38 in VN."}, "notes": ["The spectrum is that of independent particles, without local fields or spin–orbit coupling. The free electrons' damping isn't calculated, but taken as 0.1 eV. The transitions between bands are smeared by 0.1 eV, and their lifetimes, which would smooth peaks and dips, are left out.", "A reflectance is a flat surface's at normal incidence, and the colour is that of its mirror reflection in daylight. They and ε are means over polarisations. The film is free-standing and has that mean ε, and the sunlight is AM1.5G. The sphere is far smaller than the wavelength, and a value for a range is a mean over photon energy.", "These are the figures of the magnetic order that is given, and can change much with that order. The plasma energy and colour can be far off if the moments are false. The 4f electrons of Nd are held in the core, so every transition from or to them is missing.", "The lowest plasmon is taken as the first energy at which ε₁ rises through zero with an ε₂ under 2, or under 5 if that zero is sharp. The strongest peak of energy loss can lie far higher. Over 8 eV ε₁ often grazes zero, so the plasmon can be many eV wide, and another zero could have counted. Its energy hasn't been tested against measurement.", "The remaining notes are on the crystal's structure and ground state.", "Nd is calculated as trivalent, with its 4f electrons held in the core, so their moment and levels are left out. Its PAW file is pslibrary's, regenerated with an added f projector that was set by agreement with VASP.", "r²SCAN can give a metal moments that are too large, or that the real one lacks, and can choose the wrong order."], "structure": {"cell": {"a": 3.958, "c": 10.526}, "sites": [["Nd", "2a", 0, 0, 0], ["Fe", "4d", 0, 0.5, 0.25], ["Si", "4e", 0, 0, 0.3821]], "relaxed_in": "r²SCAN", "starting_structure": "a calculated one from the Materials Project"}, "values": {"unscreened_plasma_energy_of_free_electrons_eV": 3.84, "least_unscreened_plasma_energy_over_polarisations_eV": 3.49, "polarisation_of_plasmon_and_onset": "along c", "lowest_plasmon_eV": 16.01, "interband_onset_eV": null, "reflectance_percent": {"450 nm": 42, "550 nm": 42, "633 nm": 45, "650 nm": 45}, "permittivity_at_633_nm": {"ε1": 2.1, "ε2": 14}, "interband_ε2": {"0.5 eV": 42, "0.75 eV": 31, "1 eV": 26, "1.25 eV": 22, "1.5 eV": 19, "2 eV": 14, "3 eV": 11, "5 eV": 8.0}, "colour_CIELAB": {"L*": 71, "a*": 2, "b*": 2, "C*": 2}, "sunlight_absorbed_by_an_opaque_piece_percent": 48, "daylight_through_a_10_nm_film_percent": 33, "width_of_hyperbolic_range_eV": 0.0, "absorption_of_a_small_sphere_in_water_um2_per_um3": {"400 to 700 nm": 16, "700 to 1350 nm": 7.2}, "mean_interband_ε2_from_800_to_2500_nm": 27}, "ground_state": {"method": "r²SCAN", "program": "our DFT code", "energy_above_hull_meV_per_atom": 0, "magnetic_order_without_4f_moments": "ferromagnetic"}, "notes_on_the_results": {"notes": ["The free electrons' plasma energy is 3.84 eV (3.5 across c and 4.5 along c). The plasmon is given for light polarised along c, where the crystal conducts best. That polarisation's ε₁ first rises through zero at 1.70 eV, but with an ε₂ of 11 that is too damped to count as a plasmon. The lowest zero that is sharp, or has little loss, is the plasmon at 16.01 eV.", "Up to 8 eV, the mean ε₂ of the transitions between bands has a local peak of 10 at 5.8 eV. For light polarised along c, the ε₂ of the transitions between bands is already over 1 at 0.3 eV, the lowest energy that is looked at, so no onset is given. A clear window, in which it stays under 1 just above the plasmon, is looked for only where the plasmon lies under 5 eV.", "At 633 nm, depending on the polarisation, it reflects 47% across c and 40% along c, a contrast of 8 points by the unrounded values.", "The absorption of a small sphere of it in water has no strong, clear peak between 0.5 and 5 eV, but rises to 47 μm² per μm³ by 5 eV. The sphere's plasmon needs ε₁ near −3.5 and a small ε₂.", "From 0.71 eV to 1.50 eV, ε₁ is negative for one polarisation and positive for another, and that is the widest of several such stretches. But to count as hyperbolic it has to be larger in size than ε₂ in both, and no such range is 0.05 eV wide. Within that stretch it comes nearest at 1.20 eV, where ε is 4.6 + 26i across c and −12 + 19i along c."]}, "run_times": {"this_property": ["Our DFT code, r²SCAN single point with independent-particle optics (5 atoms, 1,125 k-points, 41 empty bands, spin-polarised): 5.5 min on 4 vCPUs (AMD EPYC)."]}}